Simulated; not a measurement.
{"formula": "BaCuSF", "space_group": "P4/nmm", "property": "point defect", "of": {"defect": "F vacancy"}, "method": {"name": "DD-RSH-CAM supercell at one k-point, with the atoms held where r²SCAN left them after a search in PBEsol, and corrected for its size", "program": "VASP 6.6.1, with our DFT code for the band gap and the permittivities, and pydefect 0.10.1 for the correction", "known_error": "Seven anion vacancies' levels were 0.2 eV from measured ones on average."}, "notes": ["Charges from +1 to −1 were calculated, in a supercell of 64 atoms whose images lie 11.6 Å apart. There, at one mean-value k-point, away from Γ, VASP relaxed five defect structures with PBEsol, and then, with r²SCAN, the best at each charge that the defect held. A relaxation stops, often at its first step in the second functional, once it is predicted to gain under 4 meV more in the first or 8 meV in the second, and that gain is counted. One that runs out of steps may have up to 50 meV left. The size correction (after Kumagai and Oba) uses a static permittivity of 12.2 to 14.0 by axis.", "The remaining notes are on the crystal's structure and ground state.", "r²SCAN puts Cu's and Ag's filled d levels too high, so such a compound's gap is typically 0.6 to 1.1 eV too narrow, and can close."], "structure": {"origin_choice": 2, "cell": {"a": 4.092, "c": 9.071}, "sites": [["Ba", "2c", 0.25, 0.25, 0.3209], ["Cu", "2a", 0.75, 0.25, 0], ["S", "2c", 0.25, 0.25, 0.8568], ["F", "2b", 0.75, 0.25, 0.5]], "relaxed_in": "r²SCAN", "starting_structure": "a calculated one from the Materials Project"}, "values": {"host_band_gap_eV": 3.75, "stable_charges": [1, 0], "transition_levels": [{"charges": "+1/0", "above_valence_band_eV": 2.6, "below_conduction_band_eV": 1.15}]}, "ground_state": {"method": "r²SCAN", "program": "our DFT code", "energy_above_hull_meV_per_atom": 0, "magnetic_order": "none"}, "notes_on_the_results": {"notes": ["VASP then ran DD-RSH-CAM on two of the defect's structures and on the perfect cell, with the atoms held. Those are the states that were stable in r²SCAN or might become so, and the hybrid hasn't tested any other charge. The valence-band top is the perfect cell's highest level, moved by r²SCAN's step from its k-point to the true top, and the gap of 3.7 eV is DD-RSH-CAM's by our DFT code. DD-RSH-CAM's share of exact exchange falls from 100% at short range to 20% at long range, which is the inverse of the crystal's electronic permittivity, and is half way between at 0.4 Å. In our tests DD-RSH-CAM gives Cu₂O its measured gap, but makes those of CuCl, CuBr and CuI 0.5 to 0.8 eV too wide.", "As the Fermi level rises through the gap, the defect's charge goes from +1 to 0. (+1/0) lies 2.60 eV above the valence-band top and 1.15 eV below the conduction-band bottom. No negative state was found to be stable in the gap.", "Counting from the valence-band top, the study from r²SCAN's energies, in HSE06's gap of 2.8 eV, has (+1/0) at 1.96 eV. That puts (+1/0) 0.80 eV below HSE06's conduction-band bottom.", "At a charge of +1, its 4 nearest Ba (at first 2.61 Å away) move about 0.15 Å outwards, and its 4 nearest F (at first 2.89 Å away) move about 0.2 Å inwards. At a charge of 0, with one unpaired electron and 84% of the atoms' spin on four Ba, its 4 nearest Ba (at first 2.61 Å away) move by under 0.05 Å on average, and its 4 nearest F (at first 2.89 Å away) move about 0.05 Å inwards."]}, "run_times": {"this_property": ["Our DFT code, r²SCAN DFPT permittivity and Born charges with their ground state (8 atoms, 100 k-points, further k-points of its own for the field's response): 39 s on 4 vCPUs (AMD EPYC).", "Our DFT code, RPA@r²SCAN dielectric matrix at one q-point with its ground state (8 atoms, 4 k-points, 634 empty bands, 150 eV screening cutoff): 11 s on 16 vCPUs (Intel Xeon).", "Our DFT code, DD-RSH-CAM single point (8 atoms, 64 k-points): 23 s on 16 vCPUs (AMD EPYC).", "Our DFT code, r²SCAN single point (8 atoms, 64 k-points): 16 s on 4 vCPUs (AMD EPYC 7R43).", "Our DFT code, HSE06 single point (8 atoms, 64 k-points): 10 s on 16 vCPUs (AMD EPYC).", "Our DFT code, r²SCAN single point with band energies (8 atoms, 128 k-points, bands at 4 k-points): 4 s on 4 vCPUs (AMD EPYC 9R45).", "Our DFT code, r²SCAN DFPT Γ-point phonons, permittivity and Born charges with their ground state (8 atoms, 100 k-points, further k-points of its own for the field's response): 63 s on 4 vCPUs (Intel Xeon 6975P-C).", "pydefect, finite-size charge corrections, 5 runs: 2 to 3 s each on 4 vCPUs (AMD EPYC), summing to 11 s.", "Its runs, timed or not, include those on the perfect crystal, and the semilocal search for the defect's structures."]}}